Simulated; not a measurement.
{"formula": "Y4N3", "space_group": "Pm-3m", "property": "orbital make-up of the electronic states", "method": {"name": "r²SCAN, with Löwdin's projections of the states", "program": "our DFT code", "known_error": "In our tests on 61 crystals, our DFT code and VASP agreed within 0.05 eV on a centre and 1 point on a share nine times in ten, but another choice of orbitals often changes a share by 10 to 60% of itself, and typically moves a centre by 0.1 eV, or by 0.3 for an early metal's d and 0.7 for a metal's p."}, "notes": ["Our DFT code projects the states on free atoms' orbitals, made orthogonal by Löwdin's method, and our own script averages over energy, so counts and shares are approximate.", "A shell's centre is the mean energy of the middle 80% of its filled states, over all its element's atoms, and its marks are the means around their 10% and 90% points. Its count includes its share of the bonds, so a formally empty shell has one too.", "What a shell has below the lowest energy that is counted, as in the 2s bands of N, O and F, is left out, so its count can be short.", "Energies are from the Fermi level, and states are counted down to −12 eV. A shell may have gaps between its marks, so its centre is a mean and needn't be a level. Weight in a distant band can pull a mark far out, and the centre too.", "Densities of states are of both spins, and are converged to about 5%, except beside narrow peaks and in dips. Those at the Fermi level are averaged over about 0.1 eV, so beside a steep edge they take in its tail.", "The rest of the states lies in shells that aren't named, such as most elements' outer s, or in no orbital, as between the atoms. Most metals' empty p shells aren't projected on, so their neighbours' counts and shares take in part of that weight.", "The d shell of Y is wide enough to take in part of the neighbours' states, so its weight in the filled states and at the Fermi level can be too high."], "caution": "The crystal's structure or ground state is in some doubt; see the notes after the results.", "values": {"filled_shells": {"Y 4d": {"electrons_per_atom": 1.6, "centre_eV": -2.86, "lower_mark_eV": -4.6, "upper_mark_eV": -0.5}, "N 2p": {"electrons_per_atom": 4.2, "centre_eV": -3.41, "lower_mark_eV": -4.6, "upper_mark_eV": -2.4}}, "states_at_the_fermi_level_per_eV_per_atom": 0.36, "mean_states_per_eV_per_atom_in_ranges_from_the_fermi_level": {"−1.5 to 0 eV": 0.17, "−0.3 to 0 eV": 0.27, "0 to 0.3 eV": 0.46, "0 to 1.5 eV": 0.52}, "shares_at_the_fermi_level_percent": {"Y 4d": 90, "N 2p": 6, "the rest": 4}, "states_at_the_fermi_level_per_eV_per_atom_of_its_element": {"Y 4d": 0.57, "N 2p": 0.049}}, "structure": {"cell": {"a": 4.899}, "sites": [["Y", "1a", 0, 0, 0], ["Y", "3c", 0, 0.5, 0.5], ["N", "3d", 0.5, 0, 0]], "relaxed_in": "r²SCAN", "starting_structure": "a calculated one from the Alexandria database"}, "ground_state": {"method": "r²SCAN", "program": "our DFT code", "energy_above_hull_meV_per_atom": 94, "magnetic_order": "none"}, "notes_on_the_results": {"notes": ["Within 1.5 eV of the Fermi level the density of states, per eV and atom and averaged over about 0.1 eV, is highest (0.89) at +0.95 eV. It stays above half of that from +0.38 to +1.23 eV. Within 1.5 eV of the Fermi level it is lowest (0.13) at −1.15 eV.", "The remaining notes are on the crystal's structure and ground state.", "Another structure of this formula, one from Alexandria in space group I4/mmm, lies 25 meV per atom below the crystal."]}, "run_times": {"this_property": ["Our DFT code, r²SCAN single point with density of states (7 atoms, 7×7×7 k-mesh, 14×14×14 k-mesh for the density of states): 11 s on 4 vCPUs (AMD EPYC)."]}}